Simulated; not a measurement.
{"formula": "PbZrO3", "space_group": "Pbam", "property": "dielectric response", "method": {"name": "r²SCAN perturbation theory, at 0 K", "program": "dft", "known_error": "In our tests of r²SCAN on salts of Pb or Bi, without spin–orbit coupling, the static permittivity was typically 17% from the measured one and up to 68% (12 crystals), and no electronic permittivity under 10 was compared with a measurement."}, "notes": ["The indices and the reflectance, at normal incidence, hold well below the gap and above the vibrations, and the polarisability is by Clausius and Mossotti's relation. A single permittivity is a mean over directions, and the single index and the reflectance follow from the mean electronic permittivity. The principal indices are listed lowest first, and the birefringence is their spread.", "Tensors have x along a and y in the plane of a and b, and a Born tensor is that of the atom at its site's listed position, with a row for each direction of the field. An element's sites are numbered in the structure's order.", "The listed frequencies are harmonic, at Γ and transverse, with each degenerate set given once. Stability away from Γ wasn't calculated.", "The remaining notes are on the crystal's structure and ground state.", "The gap in r²SCAN is typically 20 to 30% too narrow, by our tests.", "With spin–orbit coupling a gap in r²SCAN is usually too narrow, so it needn't be nearer the real one than the gap without."], "caution": "The crystal's structure or ground state is in some doubt; see the notes after the results.", "values": {"static_permittivity": 99.7, "electronic_permittivity": 5.65, "ionic_permittivity": 94.1, "refractive_index": 2.38, "principal_refractive_indices": [2.348, 2.38, 2.403], "birefringence": 0.055, "reflectance_below_the_gap": 0.166, "electronic_polarisability_Å3_per_formula_unit": 10.4, "static_permittivity_tensor": [[45.7, 0, 0], [0, 155, 0], [0, 0, 98.1]], "electronic_permittivity_tensor": [[5.52, 0, 0], [0, 5.78, 0], [0, 0, 5.66]], "born_charges_e": [{"site": "Pb1", "mean": 3.4, "tensor": [[3.23, 0, 0], [-0.05, 3.48, 0], [0, 0, 3.48]]}, {"site": "Pb2", "mean": 3.48, "tensor": [[3.28, 0.26, 0], [0.28, 3.71, 0], [0, 0, 3.44]]}, {"site": "Zr", "mean": 5.83, "tensor": [[5.7, 0.05, -0.06], [0.16, 6.03, 0.15], [0.22, 0.21, 5.76]]}, {"site": "O1", "mean": -3.14, "tensor": [[-3.12, 0.8, 0], [0.69, -3.6, 0], [0, 0, -2.69]]}, {"site": "O2", "mean": -3.1, "tensor": [[-3.77, 1.46, 0], [1.55, -3.62, 0], [0, 0, -1.9]]}, {"site": "O3", "mean": -3.08, "tensor": [[-2.54, 0.04, 0], [-0.14, -2.42, 0], [0, 0, -4.29]]}, {"site": "O4", "mean": -3.07, "tensor": [[-2.4, 0.35, 0], [0.34, -2.39, 0], [0, 0, -4.43]]}, {"site": "O5", "mean": -3.07, "tensor": [[-3.05, -1.05, 0.03], [-1.02, -3.61, -0.33], [0.07, -0.35, -2.56]]}], "infrared_active_frequencies_cm-1": [32, 44, 53, 63, 63, 66, 71, 80, 87, 95, 104, 113, 167, 169, 175, 178, 188, 197, 226, 229, 230, 238, 253, 256, 258, 278, 284, 284, 293, 297, 300, 306, 353, 388, 414, 416, 475, 484, 493, 514, 527, 540, 681, 726, 751], "permittivity_that_each_adds": [0.39, 23.7, 8.39, 0.35, 2.3, 23.3, 0.22, 2.27, 7.16, 0.0, 0.07, 3.45, 0.32, 0.82, 3.24, 0.65, 2.91, 5.05, 1.02, 0.63, 2.62, 0.02, 0.54, 0.84, 1.38, 0.05, 0.01, 0.08, 0.12, 0.02, 0.22, 0.0, 0.0, 0.17, 0.01, 0.0, 0.39, 0.56, 0.39, 0.05, 0.3, 0.01, 0.0, 0.03, 0.0], "other_optical_frequencies_cm-1": [28, 47, 47, 48, 49, 51, 58, 59, 61, 64, 66, 76, 78, 91, 108, 110, 119, 120, 131, 137, 145, 150, 153, 159, 183, 189, 193, 199, 208, 210, 216, 216, 225, 231, 232, 238, 239, 250, 253, 256, 268, 273, 276, 280, 290, 295, 297, 318, 319, 322, 324, 333, 337, 351, 422, 424, 438, 449, 457, 474, 476, 478, 502, 514, 522, 523, 544, 549, 695, 732, 751, 777], "highest_polar_longitudinal_frequency_cm-1": 753}, "measured": ["Measured: electronic permittivity 4.8.", "Measured: refractive index 2.18 (at 589 nm, middle principal value).", "Measured: refractive index 2.16 (at 589 nm, least principal value).", "Measured: static permittivity 110 (antiferroelectric).", "Measured: static permittivity 110.", "Measured: static permittivity 80 (ceramic, 298 K)."], "structure": {"cell": {"a": 5.915, "b": 11.827, "c": 8.219}, "sites": [["Pb", "4g", 0.2032, 0.1298, 0], ["Pb", "4h", 0.1942, 0.1237, 0.5], ["Zr", "8i", 0.2398, 0.376, 0.2504], ["O", "4e", 0, 0, 0.2966], ["O", "4f", 0, 0.5, 0.2691], ["O", "4g", 0.1987, 0.9036, 0], ["O", "4h", 0.2235, 0.8446, 0.5], ["O", "8i", 0.0326, 0.2383, 0.2201]], "relaxed_in": "r²SCAN", "starting_structure": "a measured one from the Crystallography Open Database"}, "ground_state": {"method": "r²SCAN", "program": "dft", "energy_above_hull_meV_per_atom": 34, "magnetic_order": "none"}, "notes_on_the_results": {"notes": ["Of the 94.1 that the ions add to the mean permittivity, 23.7 comes from the vibration at 44 cm⁻¹ (kinetic energy 76% Pb and 19% O), 23.3 from that at 66 cm⁻¹ (48% O, 34% Pb and 18% Zr) and 8.39 from that at 53 cm⁻¹ (78% Pb and 12% O). The lowest vibration that adds 0.1 or more is at 32 cm⁻¹ (70% Pb and 29% O), and adds 0.39. The polar vibrations' mean frequency, weighted by what each adds and taken over inverse squares, is 63 cm⁻¹.", "The lowest optical vibration's kinetic energy is 85% Pb and 12% O, and the highest one's 100% O.", "The structure's symmetry forbids piezoelectricity.", "The remaining notes are on the crystal's structure and ground state.", "The ground state's band edges weren't searched for again with spin–orbit coupling, so its gap with that may be too wide."]}, "run_times": {"this_property": ["r²SCAN DFPT Γ-point phonons, permittivity and Born charges with their ground state (40 atoms, 16 k-points, 256-point k-mesh for the field's response in a reduced basis): 56 min on 16 vCPUs (AMD EPYC)."]}}